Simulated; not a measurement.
{"formula": "Mg2BrCl3", "space_group": "R-3m", "property": "point defect", "of": {"defect": "S on Cl's site"}, "method": {"name": "HSE06 supercell at one k-point, with the atoms held where r²SCAN+rVV10 left them after a search in PBEsol, and corrected for its size", "program": "VASP 6.6.1, with our DFT code for the band gap and the permittivities, and pydefect 0.10.1 for the correction"}, "notes": ["Charges from +3 to −1 were calculated, in a supercell of 48 atoms whose images lie 10.4 Å apart. There, at one mean-value k-point, away from Γ, VASP relaxed 15 defect structures with PBEsol, and then, with r²SCAN+rVV10, the best at each charge that the defect held. A relaxation stops, often at its first step in the second functional, once it is predicted to gain under 4 meV more in the first or 8 meV in the second, and that gain is counted. One that runs out of steps may have up to 50 meV left. The size correction (after Kumagai and Oba) uses a static permittivity of 3.5 to 6.3 by axis.", "The remaining notes are on the crystal's structure and ground state.", "The gap of a halide in r²SCAN+rVV10 is typically 25 to 35% too narrow, by our tests."], "caution": "Some of these results are doubtful; see the notes after them.", "values": {"host_band_gap_eV": 6.52, "stable_charges": [3, 1, 0, -1], "transition_levels": [{"charges": "+3/+1", "above_valence_band_eV": 0.81, "below_conduction_band_eV": 5.71}, {"charges": "+1/0", "above_valence_band_eV": 1.32, "below_conduction_band_eV": 5.2}, {"charges": "0/-1", "above_valence_band_eV": 2.51, "below_conduction_band_eV": 4.01}]}, "structure": {"cell": {"a": 7.346, "c": 18.01}, "sites": [["Mg", "3a", 0, 0, 0], ["Mg", "9e", 0.5, 0, 0], ["Br", "6c", 0, 0, 0.2459], ["Cl", "18h", 0.1657, 0.8343, 0.5921]], "relaxed_in": "r²SCAN+rVV10", "starting_structure": "a calculated one from the Alexandria database"}, "ground_state": {"method": "r²SCAN+rVV10", "program": "our DFT code", "energy_above_hull_meV_per_atom": 5, "magnetic_order": "none"}, "notes_on_the_results": {"notes": ["VASP then ran HSE06 on five of the defect's structures and on the perfect cell, with the atoms held. Those are the states that were stable in r²SCAN or might become so, and the hybrid hasn't tested any other charge. The valence-band top is the perfect cell's highest level, moved by r²SCAN's step from its k-point to the true top, and the gap of 6.5 eV is HSE06's by our DFT code.", "As the Fermi level rises through the gap, the defect's charge goes from +3 to +1, then 0, then −1. (+3/+1) lies 0.81 eV above the valence-band top and 5.71 eV below the conduction-band bottom. It takes more than one electron at once (negative U), and there the charge +2 lies 0.69 eV higher. (+1/0) lies 1.32 eV above the valence-band top and 5.20 eV below the conduction-band bottom. (0/−1) lies 2.51 eV above the valence-band top and 4.01 eV below the conduction-band bottom.", "Counting from the valence-band top, the study from r²SCAN+rVV10's energies, in the same gap, has (+3/+1) at 0.84 eV; (+1/0) at 1.08 eV; (0/−1) at 2.56 eV.", "At a charge of −1, it has 3 Mg at 2.39 Å, where Cl had 3 Mg at 2.51 Å. At a charge of 0, with one unpaired electron and 79% of the atoms' spin on one S, it has 3 Mg at 2.48 Å, where Cl had 3 Mg at 2.51 Å. At a charge of +1, it has 1 Br at 2.29 Å and 3 Mg at 2.47 to 2.70 Å, where Cl had 3 Mg at 2.51 Å, and lies 0.7 Å off the site. At a charge of +3, it has 2 Cl at 2.30 to 2.48 Å and 2 Br at 2.31 to 2.82 Å, where Cl had 3 Mg at 2.51 Å (of which 3 Mg are now 3.80 to 4.08 Å away), and lies 2.2 Å off the site, and one Mg atom has moved 3.7 Å away from the defect's site.", "At a charge of +3 it has moved so far that it is really an interstitial beside a vacancy. Only the nearest neighbours are listed, so longer bonds may be left out.", "HSE06 often makes so wide a gap too narrow, by a few tenths of an eV or, in the widest, by over 2 eV, so levels may lie further from one edge or both than is given, and one just inside the true gap may be missed."], "on_the_method": {"known_error": "Only two deep acceptors' levels were checked, which were 0.06 and 0.13 eV deeper than measured."}}, "run_times": {"this_property": ["Our DFT code, r²SCAN single point, 2 runs (12 atoms): 6 s (3×3×3 k-mesh) and 7 s (5×5×5 k-mesh) on 4 vCPUs.", "Our DFT code, r²SCAN single point with band energies, 3 runs (12 atoms): from 6 s (3×3×3 k-mesh, bands at 3 k-points) to 8 s (4×4×4 k-mesh, bands at 4 k-points) on 4 vCPUs, summing to 22 s.", "Our DFT code, HSE06 single point (12 atoms, 25 k-points): 17 s on 16 vCPUs (Intel Xeon).", "Our DFT code, r²SCAN DFPT Γ-point phonons, permittivity and Born charges with their ground state (12 atoms, 3×3×3 k-mesh, further k-points of its own for the field's response): 21 s on 16 vCPUs (Intel Xeon).", "pydefect, finite-size charge corrections, 20 runs: 2 to 3 s each on 4 vCPUs, summing to 42 s.", "Its runs, timed or not, include those on the perfect crystal, and the semilocal search for the defect's structures."]}}